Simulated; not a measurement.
{"series": "Hf on Zn in InGaZnO₄", "what_changes": "the dopant's concentration, and with it the shape of its ordered array", "about": "These values are gathered from the members' own records, and the series may have further members that aren't given here. A pair of members is compared in the methods that have both. The methods disagree on it if two put it in opposite orders, each by more than any stated margin, and it's otherwise too close to tell if one is within that margin. Signs are counted likewise. A percentage is null where the mean size is within the margin. Agreement between methods doesn't show that they're right.", "quantities": [{"quantity": "free electrons for each dopant, with holes negative", "methods_and_checks": ["Plane-wave PAW calculations in VASP 6.6.1 (our patched build) of ordered supercells with the undoped lattice, on r²SCAN's structures (with rVV10 in a layered host), with no spin–orbit coupling. Our own script unfolds their bands onto the host's."], "members": [{"member": "4% of the Zn sites (4.9×10²⁰ cm⁻³)", "r²SCAN": 2.0, "TASK": 2.0, "LAK": 2.0}, {"member": "6.25% of the Zn sites (7.7×10²⁰ cm⁻³)", "r²SCAN": 2.0, "TASK": 2.0, "LAK": 2.0}, {"member": "11.1% of the Zn sites (1.4×10²¹ cm⁻³)", "HSE06": 2.0, "r²SCAN": 2.0, "TASK": 2.0, "LAK": 2.0}, {"member": "25% of the Zn sites (3.1×10²¹ cm⁻³)", "note": "In HSE06, r²SCAN, TASK and LAK its effect on the Fermi level is uncertain. In HSE06, r²SCAN, TASK and LAK a band edge isn't well defined.", "HSE06": 2.0, "r²SCAN": 2.0, "TASK": 2.0, "LAK": 2.0}], "agreement": {"margin": 0.15, "all methods": {"on_each_member's_sign": {"agree": 4, "disagree": 0}, "on_each_pair's_order": {"agree": 0, "disagree": 0, "too_close_to_tell": 6}}, "TASK against r²SCAN": {"on_each_member's_sign": {"agree": 4, "disagree": 0}, "on_each_pair's_order": {"agree": 0, "disagree": 0, "too_close_to_tell": 6}, "mean_difference": 0.0, "mean_absolute_difference_as_percent_of_the_mean_size": 0.0, "mean_absolute_difference_in_changes_between_members_as_percent_of_their_mean_size": null}, "LAK against r²SCAN": {"on_each_member's_sign": {"agree": 4, "disagree": 0}, "on_each_pair's_order": {"agree": 0, "disagree": 0, "too_close_to_tell": 6}, "mean_difference": 0.0, "mean_absolute_difference_as_percent_of_the_mean_size": 0.0, "mean_absolute_difference_in_changes_between_members_as_percent_of_their_mean_size": null}, "HSE06 against r²SCAN": {"on_each_member's_sign": {"agree": 2, "disagree": 0}, "on_each_pair's_order": {"agree": 0, "disagree": 0, "too_close_to_tell": 1}, "mean_difference": 0.0, "mean_absolute_difference_as_percent_of_the_mean_size": 0.0, "mean_absolute_difference_in_changes_between_members_as_percent_of_their_mean_size": null}}}, {"quantity": "the change in the gap between the host's band edges, at the undoped lattice, in eV", "methods_and_checks": ["Plane-wave PAW calculations in VASP 6.6.1 (our patched build) of ordered supercells with the undoped lattice, on r²SCAN's structures (with rVV10 in a layered host), with no spin–orbit coupling. Our own script unfolds their bands onto the host's. None of these functionals has the carriers' dynamical screening, which narrows a real doped crystal's gap, and only the hybrid has part of their exchange. The gap's narrowing by carriers missed our check: for Si in β-Ga₂O₃ and Zn in GaAs, HSE06 gave only about 12% of that inferred from measurements, and the meta-GGAs about 5%. For 11 isovalent dopants in tetrahedral hosts and In₂O₃, HSE06's change of gap, with the lattice free, always had the measured sign, and a median error of 0.02 eV, or 18% (15 to 34% in the meta-GGAs). It missed our check on the differences between one host's dopants. The array's shape matters. For 147 dopants in two shapes of cell, scaled to one concentration, r²SCAN's change of gap differed by a median of 0.012 eV (28% of it), and for one in ten by over 0.04 eV, or more than its own size. The edges are the host's own, at 0.33 of the way from Γ to Z and at Γ, and each is the mean of any states that the dopant splits, at one k-point of the cell. Its own states, a split-off one or another valley may lie further into the gap."], "members": [{"member": "4% of the Zn sites (4.9×10²⁰ cm⁻³)", "r²SCAN": -0.007, "TASK": -0.034, "LAK": 0.002}, {"member": "6.25% of the Zn sites (7.7×10²⁰ cm⁻³)", "r²SCAN": 0.035, "TASK": -0.01, "LAK": 0.048}, {"member": "11.1% of the Zn sites (1.4×10²¹ cm⁻³)", "HSE06": -0.116, "r²SCAN": 0.124, "TASK": 0.066, "LAK": 0.149}, {"member": "25% of the Zn sites (3.1×10²¹ cm⁻³)", "note": "In HSE06, r²SCAN, TASK and LAK its effect on the Fermi level is uncertain. In HSE06, r²SCAN, TASK and LAK a band edge isn't well defined."}], "agreement": {"margin": 0.01, "all methods": {"on_each_member's_sign": {"agree": 0, "disagree": 1, "too_close_to_tell": 2}, "on_each_pair's_order": {"agree": 3, "disagree": 0}}, "TASK against r²SCAN": {"on_each_member's_sign": {"agree": 1, "disagree": 0, "too_close_to_tell": 2}, "on_each_pair's_order": {"agree": 3, "disagree": 0}, "mean_difference": -0.0433, "mean_absolute_difference_as_percent_of_the_mean_size": 78.3, "mean_absolute_difference_in_changes_between_members_as_percent_of_their_mean_size": 23.7}, "LAK against r²SCAN": {"on_each_member's_sign": {"agree": 2, "disagree": 0, "too_close_to_tell": 1}, "on_each_pair's_order": {"agree": 3, "disagree": 0}, "mean_difference": 0.0157, "mean_absolute_difference_as_percent_of_the_mean_size": 28.3, "mean_absolute_difference_in_changes_between_members_as_percent_of_their_mean_size": 12.2}}}, {"quantity": "the change in the gap once the lattice is free, in eV", "methods_and_checks": ["Plane-wave PAW calculations in VASP 6.6.1 (our patched build) of ordered supercells with the undoped lattice, on r²SCAN's structures (with rVV10 in a layered host), with no spin–orbit coupling. Our own script unfolds their bands onto the host's. None of these functionals has the carriers' dynamical screening, which narrows a real doped crystal's gap, and only the hybrid has part of their exchange. The gap's narrowing by carriers missed our check: for Si in β-Ga₂O₃ and Zn in GaAs, HSE06 gave only about 12% of that inferred from measurements, and the meta-GGAs about 5%. For 11 isovalent dopants in tetrahedral hosts and In₂O₃, HSE06's change of gap, with the lattice free, always had the measured sign, and a median error of 0.02 eV, or 18% (15 to 34% in the meta-GGAs). It missed our check on the differences between one host's dopants. The array's shape matters. For 147 dopants in two shapes of cell, scaled to one concentration, r²SCAN's change of gap differed by a median of 0.012 eV (28% of it), and for one in ten by over 0.04 eV, or more than its own size. The edges are the host's own, at 0.33 of the way from Γ to Z and at Γ, and each is the mean of any states that the dopant splits, at one k-point of the cell. Its own states, a split-off one or another valley may lie further into the gap. To that is added the undoped host's change of gap, in r²SCAN, under the strain that would free the doped cell."], "members": [{"member": "4% of the Zn sites (4.9×10²⁰ cm⁻³)", "r²SCAN": -0.039, "TASK": -0.065, "LAK": -0.03}, {"member": "6.25% of the Zn sites (7.7×10²⁰ cm⁻³)", "r²SCAN": -0.014, "TASK": -0.059, "LAK": -0.001}, {"member": "11.1% of the Zn sites (1.4×10²¹ cm⁻³)", "HSE06": -0.203, "r²SCAN": 0.037, "TASK": -0.021, "LAK": 0.062}, {"member": "25% of the Zn sites (3.1×10²¹ cm⁻³)", "note": "In HSE06, r²SCAN, TASK and LAK its effect on the Fermi level is uncertain. In HSE06, r²SCAN, TASK and LAK a band edge isn't well defined."}], "agreement": {"margin": 0.01, "all methods": {"on_each_member's_sign": {"agree": 1, "disagree": 1, "too_close_to_tell": 1}, "on_each_pair's_order": {"agree": 2, "disagree": 0, "too_close_to_tell": 1}}, "TASK against r²SCAN": {"on_each_member's_sign": {"agree": 2, "disagree": 1}, "on_each_pair's_order": {"agree": 2, "disagree": 0, "too_close_to_tell": 1}, "mean_difference": -0.043, "mean_absolute_difference_as_percent_of_the_mean_size": 143.3, "mean_absolute_difference_in_changes_between_members_as_percent_of_their_mean_size": 42.1}, "LAK against r²SCAN": {"on_each_member's_sign": {"agree": 2, "disagree": 0, "too_close_to_tell": 1}, "on_each_pair's_order": {"agree": 3, "disagree": 0}, "mean_difference": 0.0157, "mean_absolute_difference_as_percent_of_the_mean_size": 52.2, "mean_absolute_difference_in_changes_between_members_as_percent_of_their_mean_size": 21.1}}}, {"quantity": "the Fermi level's depth into the conduction band, in eV", "methods_and_checks": ["Plane-wave PAW calculations in VASP 6.6.1 (our patched build) of ordered supercells with the undoped lattice, on r²SCAN's structures (with rVV10 in a layered host), with no spin–orbit coupling. Our own script unfolds their bands onto the host's. The rise of the absorption edge, or of the Fermi level over the valence edge, missed our check: for 10 donors in oxides and GaN, HSE06's was always above the measured one, by a median of 0.24 eV, or 82%, and the meta-GGAs' by 0.23 to 0.29 eV. It had the right order in 39 of the 41 pairs of one lab's samples that differ by over 0.05 eV. Between two shapes of cell, for 120 donors and acceptors in r²SCAN, the dopant's effect on the Fermi level differed by a median of 0.006 eV (2% of its depth), and for one in ten by over 0.04 eV (9%). Its effect on the mass differed by under 4% of the mass for nine in ten."], "members": [{"member": "4% of the Zn sites (4.9×10²⁰ cm⁻³)", "r²SCAN": 1.122, "TASK": 1.043, "LAK": 1.091}, {"member": "6.25% of the Zn sites (7.7×10²⁰ cm⁻³)", "r²SCAN": 1.403, "TASK": 1.323, "LAK": 1.373}, {"member": "11.1% of the Zn sites (1.4×10²¹ cm⁻³)", "HSE06": 1.949, "r²SCAN": 1.835, "TASK": 1.767, "LAK": 1.806}, {"member": "25% of the Zn sites (3.1×10²¹ cm⁻³)", "note": "In HSE06, r²SCAN, TASK and LAK its effect on the Fermi level is uncertain. In HSE06, r²SCAN, TASK and LAK a band edge isn't well defined.", "HSE06": 2.778, "r²SCAN": 2.539, "TASK": 2.513, "LAK": 2.517}], "agreement": {"margin": 0.03, "all methods": {"on_each_member's_sign": {"agree": 4, "disagree": 0}, "on_each_pair's_order": {"agree": 6, "disagree": 0}}, "TASK against r²SCAN": {"on_each_member's_sign": {"agree": 4, "disagree": 0}, "on_each_pair's_order": {"agree": 6, "disagree": 0}, "mean_difference": -0.0633, "mean_absolute_difference_as_percent_of_the_mean_size": 3.7, "mean_absolute_difference_in_changes_between_members_as_percent_of_their_mean_size": 3.7}, "LAK against r²SCAN": {"on_each_member's_sign": {"agree": 4, "disagree": 0}, "on_each_pair's_order": {"agree": 6, "disagree": 0}, "mean_difference": -0.028, "mean_absolute_difference_as_percent_of_the_mean_size": 1.6, "mean_absolute_difference_in_changes_between_members_as_percent_of_their_mean_size": 0.6}, "HSE06 against r²SCAN": {"on_each_member's_sign": {"agree": 2, "disagree": 0}, "on_each_pair's_order": {"agree": 1, "disagree": 0}, "mean_difference": 0.176, "mean_absolute_difference_as_percent_of_the_mean_size": 8.1, "mean_absolute_difference_in_changes_between_members_as_percent_of_their_mean_size": 17.8}}}, {"quantity": "the electrons' optical mass, in free electron masses", "methods_and_checks": ["Plane-wave PAW calculations in VASP 6.6.1 (our patched build) of ordered supercells with the undoped lattice, on r²SCAN's structures (with rVV10 in a layered host), with no spin–orbit coupling. Our own script unfolds their bands onto the host's. The masses missed our check against measured plasma energies: for 10 pairs of host and dopant, HSE06's median error was 32%, and the meta-GGAs' 19 to 34%. In HSE06, Mo in In₂O₃ got no mass, and counts as a miss. P in Ge was within 1%, Sn in In₂O₃ about 10% too light, C in GaAs 45% too heavy, and Nb in SrTiO₃ 65% too light. Two labs' masses for Al in ZnO themselves differ by a factor of 1.8. Between two shapes of cell, for 120 donors and acceptors in r²SCAN, the dopant's effect on the Fermi level differed by a median of 0.006 eV (2% of its depth), and for one in ten by over 0.04 eV (9%). Its effect on the mass differed by under 4% of the mass for nine in ten."], "members": [{"member": "4% of the Zn sites (4.9×10²⁰ cm⁻³)", "r²SCAN": 0.412, "TASK": 0.417, "LAK": 0.415}, {"member": "6.25% of the Zn sites (7.7×10²⁰ cm⁻³)", "r²SCAN": 0.498, "TASK": 0.506, "LAK": 0.497}, {"member": "11.1% of the Zn sites (1.4×10²¹ cm⁻³)", "HSE06": 0.593, "r²SCAN": 0.632, "TASK": 0.628, "LAK": 0.623}, {"member": "25% of the Zn sites (3.1×10²¹ cm⁻³)", "note": "In HSE06, r²SCAN, TASK and LAK its effect on the Fermi level is uncertain. In HSE06, r²SCAN, TASK and LAK a band edge isn't well defined.", "HSE06": 0.726, "r²SCAN": 0.814, "TASK": 0.788, "LAK": 0.8}], "agreement": {"margin": 0.06, "all methods": {"on_each_member's_sign": {"agree": 4, "disagree": 0}, "on_each_pair's_order": {"agree": 6, "disagree": 0}}, "TASK against r²SCAN": {"on_each_member's_sign": {"agree": 4, "disagree": 0}, "on_each_pair's_order": {"agree": 6, "disagree": 0}, "mean_difference": -0.00425, "mean_absolute_difference_as_percent_of_the_mean_size": 1.8, "mean_absolute_difference_in_changes_between_members_as_percent_of_their_mean_size": 8.3}, "LAK against r²SCAN": {"on_each_member's_sign": {"agree": 4, "disagree": 0}, "on_each_pair's_order": {"agree": 6, "disagree": 0}, "mean_difference": -0.00525, "mean_absolute_difference_as_percent_of_the_mean_size": 1.1, "mean_absolute_difference_in_changes_between_members_as_percent_of_their_mean_size": 4.4}, "HSE06 against r²SCAN": {"on_each_member's_sign": {"agree": 2, "disagree": 0}, "on_each_pair's_order": {"agree": 1, "disagree": 0}, "mean_difference": -0.0635, "mean_absolute_difference_as_percent_of_the_mean_size": 8.8, "mean_absolute_difference_in_changes_between_members_as_percent_of_their_mean_size": 26.9}}}, {"quantity": "the electrons' optical mass over that of the undoped host's rigid bands with as many, less one, in %", "methods_and_checks": ["Plane-wave PAW calculations in VASP 6.6.1 (our patched build) of ordered supercells with the undoped lattice, on r²SCAN's structures (with rVV10 in a layered host), with no spin–orbit coupling. Our own script unfolds their bands onto the host's. Between two shapes of cell, for 120 donors and acceptors in r²SCAN, the dopant's effect on the Fermi level differed by a median of 0.006 eV (2% of its depth), and for one in ten by over 0.04 eV (9%). Its effect on the mass differed by under 4% of the mass for nine in ten."], "members": [{"member": "4% of the Zn sites (4.9×10²⁰ cm⁻³)", "r²SCAN": 0.0, "TASK": -2.0, "LAK": 0.0}, {"member": "6.25% of the Zn sites (7.7×10²⁰ cm⁻³)", "r²SCAN": 0.0, "TASK": 0.0, "LAK": 0.0}, {"member": "11.1% of the Zn sites (1.4×10²¹ cm⁻³)", "HSE06": -4.0, "r²SCAN": -1.0, "TASK": -1.0, "LAK": 0.0}, {"member": "25% of the Zn sites (3.1×10²¹ cm⁻³)", "note": "In HSE06, r²SCAN, TASK and LAK its effect on the Fermi level is uncertain. In HSE06, r²SCAN, TASK and LAK a band edge isn't well defined.", "HSE06": -5.0, "r²SCAN": 2.0, "TASK": 1.0, "LAK": 3.0}], "agreement": {"margin": 8.0, "all methods": {"on_each_member's_sign": {"agree": 0, "disagree": 0, "too_close_to_tell": 4}, "on_each_pair's_order": {"agree": 0, "disagree": 0, "too_close_to_tell": 6}}, "TASK against r²SCAN": {"on_each_member's_sign": {"agree": 0, "disagree": 0, "too_close_to_tell": 4}, "on_each_pair's_order": {"agree": 0, "disagree": 0, "too_close_to_tell": 6}, "mean_difference": -0.75, "mean_absolute_difference_as_percent_of_the_mean_size": null, "mean_absolute_difference_in_changes_between_members_as_percent_of_their_mean_size": null}, "LAK against r²SCAN": {"on_each_member's_sign": {"agree": 0, "disagree": 0, "too_close_to_tell": 4}, "on_each_pair's_order": {"agree": 0, "disagree": 0, "too_close_to_tell": 6}, "mean_difference": 0.5, "mean_absolute_difference_as_percent_of_the_mean_size": null, "mean_absolute_difference_in_changes_between_members_as_percent_of_their_mean_size": null}, "HSE06 against r²SCAN": {"on_each_member's_sign": {"agree": 0, "disagree": 0, "too_close_to_tell": 2}, "on_each_pair's_order": {"agree": 0, "disagree": 0, "too_close_to_tell": 1}, "mean_difference": -5.0, "mean_absolute_difference_as_percent_of_the_mean_size": null, "mean_absolute_difference_in_changes_between_members_as_percent_of_their_mean_size": null}}}, {"quantity": "the rise of the vertical absorption edge with electrons, at the undoped lattice, in eV", "methods_and_checks": ["Plane-wave PAW calculations in VASP 6.6.1 (our patched build) of ordered supercells with the undoped lattice, on r²SCAN's structures (with rVV10 in a layered host), with no spin–orbit coupling. Our own script unfolds their bands onto the host's. None of these functionals has the carriers' dynamical screening, which narrows a real doped crystal's gap, and only the hybrid has part of their exchange. The rise of the absorption edge, or of the Fermi level over the valence edge, missed our check: for 10 donors in oxides and GaN, HSE06's was always above the measured one, by a median of 0.24 eV, or 82%, and the meta-GGAs' by 0.23 to 0.29 eV. It had the right order in 39 of the 41 pairs of one lab's samples that differ by over 0.05 eV."], "members": [{"member": "4% of the Zn sites (4.9×10²⁰ cm⁻³)", "r²SCAN": 1.117, "TASK": 1.011, "LAK": 1.095}, {"member": "6.25% of the Zn sites (7.7×10²⁰ cm⁻³)", "r²SCAN": 1.457, "TASK": 1.339, "LAK": 1.439}, {"member": "11.1% of the Zn sites (1.4×10²¹ cm⁻³)", "HSE06": 1.834, "r²SCAN": 1.961, "TASK": 1.835, "LAK": 1.957}, {"member": "25% of the Zn sites (3.1×10²¹ cm⁻³)", "note": "In HSE06, r²SCAN, TASK and LAK its effect on the Fermi level is uncertain. In HSE06, r²SCAN, TASK and LAK a band edge isn't well defined."}], "agreement": {"margin": 0.03, "all methods": {"on_each_member's_sign": {"agree": 3, "disagree": 0}, "on_each_pair's_order": {"agree": 3, "disagree": 0}}, "TASK against r²SCAN": {"on_each_member's_sign": {"agree": 3, "disagree": 0}, "on_each_pair's_order": {"agree": 3, "disagree": 0}, "mean_difference": -0.117, "mean_absolute_difference_as_percent_of_the_mean_size": 7.7, "mean_absolute_difference_in_changes_between_members_as_percent_of_their_mean_size": 2.4}, "LAK against r²SCAN": {"on_each_member's_sign": {"agree": 3, "disagree": 0}, "on_each_pair's_order": {"agree": 3, "disagree": 0}, "mean_difference": -0.0147, "mean_absolute_difference_as_percent_of_the_mean_size": 1.0, "mean_absolute_difference_in_changes_between_members_as_percent_of_their_mean_size": 2.1}}}, {"quantity": "the lattice's mean linear strain over the dopants' density, in Å³", "methods_and_checks": ["r²SCAN in VASP 6.6.1 (our patched build): the stress of an ordered supercell, relaxed at the undoped lattice, over the host's stiffness. Against measured lattices, for 17 dopants in Si, Ge, diamond, GaAs, GaSb and two oxides, the median error in the strain over the dopants' density was 0.25 Å³, or 9%, with every sign right, which passed our check. In those oxides, Nb's in SrTiO₃ was 1% too large, and Sn's in In₂O₃ 37% too small. It has no layered host."], "members": [{"member": "4% of the Zn sites (4.9×10²⁰ cm⁻³)", "r²SCAN": 5.05}, {"member": "6.25% of the Zn sites (7.7×10²⁰ cm⁻³)", "r²SCAN": 4.99}, {"member": "11.1% of the Zn sites (1.4×10²¹ cm⁻³)", "r²SCAN": 5.01}, {"member": "25% of the Zn sites (3.1×10²¹ cm⁻³)", "note": "In HSE06, r²SCAN, TASK and LAK its effect on the Fermi level is uncertain. In HSE06, r²SCAN, TASK and LAK a band edge isn't well defined.", "r²SCAN": 5.1}]}]}